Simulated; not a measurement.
{"formula": "Cu2ZnSiTe3S", "space_group": "Cm", "property": "point defect", "of": {"defect": "S vacancy"}, "method": {"name": "r²SCAN supercell at one k-point, searched from several starting structures in PBEsol, corrected for its size, and set against HSE06's band edges", "program": "VASP 6.6.1, with our DFT code for the band edges and the permittivity, and pydefect 0.10.1 for the correction", "known_error": "Seven anion vacancies' levels were 0.6 eV from measured ones on average; formation energies were 0.5 eV off for Schottky and Frenkel pairs, nearly all in halides, and a like calculation of neutral oxygen vacancies was 0.8 eV off."}, "notes": ["Charges from +2 to 0 were calculated, in a supercell of 48 atoms whose images lie 10.8 Å apart. There, at one mean-value k-point, away from Γ, VASP relaxed seven defect structures with PBEsol, and then, with r²SCAN, the best at each charge that the defect held. A relaxation stops, often at its first step in the second functional, once it is predicted to gain under 4 meV more in the first or 8 meV in the second, and that gain is counted. One that runs out of steps may have up to 50 meV left. The size correction (after Kumagai and Oba) uses a static permittivity of 11.8 to 12.3 by axis.", "The remaining notes are on the crystal's structure and ground state.", "r²SCAN puts Cu's and Ag's filled d levels too high, so such a compound's gap is typically 0.6 to 1.1 eV too narrow, and can close."], "caution": "Some of these results are doubtful; see the notes after them.", "values": {"host_band_gap_eV": 1.11, "stable_charges": null, "transition_levels": null, "formation_energy_with_fermi_level_at_valence_band_top_eV": {"0": 2.12}, "formation_energy_with_fermi_level_in_mid_gap_eV": 2.12, "growth_for_these_energies": {"favours_the_defect": "most", "chemical_potentials_from_elements_at_0_K_eV": {"S": -1.05}, "in_equilibrium_with": ["the phases into which the crystal would decompose, in its place", "solid Cu₄Si from our own calculations", "solid SiS₂ from the Materials Project", "solid ZnTe from the Materials Project", "solid Cu₃SiTe₄ from Alexandria", "solid Cu₂ZnSiS₄ from the Materials Project"]}}, "structure": {"cell": {"a": 8.15, "b": 8.236, "c": 7.008, "beta": 124.71}, "sites": [["Cu", "4b", 0, 0.2234, 0], ["Zn", "2a", 0.4683, 0, 0.4627], ["Si", "2a", 0.0046, 0, 0.4626], ["Te", "2a", 0.6222, 0, 0.2084], ["Te", "4b", 0.12, 0.2422, 0.7334], ["S", "2a", 0.1074, 0, 0.2331]], "relaxed_in": "r²SCAN", "starting_structure": "a calculated one from the Open Quantum Materials Database"}, "ground_state": {"method": "r²SCAN", "program": "our DFT code", "energy_above_hull_meV_per_atom": 48, "magnetic_order": "none"}, "notes_on_the_results": {"notes": ["Aligned by the mean electrostatic potential, HSE06's valence-band top lies 0.45 eV below r²SCAN's, and its conduction-band bottom 0.09 eV above r²SCAN's, whose gap is 0.56 eV with the supercell's settings. These values leave out spin–orbit coupling, which narrows the ground state's gap by 0.06 eV. Unless it is said below, a deep level stays put while those edges move, so its depth changes by that edge's shift.", "The defect came out neutral at every Fermi level, but that isn't settled, and it may well have a level in the gap. It isn't known whether the defect can turn positive.", "At a charge of 0, its nearest Si (at first 2.20 Å away) moves about 0.4 Å inwards, its 2 nearest Cu (at first 2.28 Å away) move about 0.55 Å outwards, and its nearest Zn (at first 2.42 Å away) moves about 0.85 Å outwards.", "At a charge of +2 it or the atoms near it can rearrange, but the best such structure that was found seems to miss being stable by 0.60 eV (which isn't settled) where it comes nearest: its nearest Si (at first 2.20 Å away) moves about 0.15 Å outwards, its 2 nearest Cu (at first 2.28 Å away) move about 0.75 Å outwards, and its nearest Zn (at first 2.42 Å away) moves about 0.9 Å outwards.", "These energies put the crystal 48 meV per atom above its competing phases of other formulas, so it is taken as level with them, which narrows the chemical potentials' range or fixes them.", "No run was made at a negative charge, since the search stops where PBEsol shows no level of the defect's own for more electrons, so such a state isn't ruled out.", "This method gives each carrier all of its band edge's move from r²SCAN to HSE06, or none of it, though a carrier may really take a part. Carriers in a wide orbital are given all of it, which raises the calculated state by 0.9 eV at a charge of +2, and may be too much. So the energy at a charge of +2 turns on that, and isn't settled.", "A separate search, for the crystal's doping limits, found this defect lower, with a formation energy at the valence-band top of 3.61 eV at a charge of −2. So which charges are stable isn't settled, nor is any level or energy that this undercuts.", "These numbers aren't settled, and are only for information. The only charge that came out stable is 0.", "Separate calculations, on this crystal or similar ones, suggest that, at a charge of +2, the vacancy may have a lower structure than this search found, in which an atom of another element has left its own site for the empty one. So the values that this is estimated to change most aren't given, and others may be off by some tenths of an eV. The other values and notes are for the structures that were found, which may persist behind a barrier that wasn't calculated."]}, "run_times": {"this_property": ["Our DFT code, r²SCAN single point (8 atoms, 60 k-points): 8 s on 4 vCPUs (Intel Xeon 6975P-C).", "Our DFT code, HSE06 single point with band energies (8 atoms, 75 k-points, bands at 3 k-points): 1.8 min on 16 vCPUs (AMD EPYC).", "Our DFT code, r²SCAN single point with band energies (8 atoms, 100 k-points, bands at 4 k-points): 17 s on 4 vCPUs (Intel Xeon Platinum 8488C).", "Our DFT code, r²SCAN DFPT Γ-point phonons, permittivity and Born charges with their ground state (8 atoms, 200 k-points, further k-points of its own for the field's response): 2.2 min on 16 vCPUs (AMD EPYC).", "pydefect, finite-size charge corrections, 5 runs: 2 to 4 s each on 4 vCPUs (AMD EPYC), summing to 16 s.", "Its runs, timed or not, include those on the perfect crystal, and any on an element, but not those behind its hull of competing phases."]}}